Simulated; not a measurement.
{"formula": "Y3MgCo2", "space_group": "P4/mmm", "property": "magnetic ground state among collinear orders", "method": {"name": "r²SCAN", "program": "dft", "known_error": "On metals of V to Ni other than oxides and halides in our tests, it told rightly whether a magnet has a net moment or is an antiferromagnet in 82 of 96, made strong magnets' net moments 14% too large on average, and gave moments to 13 of 22 that have no magnetic order. Its competing phases and elements may have used any of our builds. Put on one zero, their energies agreed within 0.13 meV per atom in nine of ten, but about one magnetic run in fifty ended in another state."}, "notes": ["The moments are spins alone, and a site's is that within a sphere whose radius is about 0.4 of its atom's shortest bond.", "A label such as Y1 counts that element's sites, in the structure's order.", "The polarisation is averaged over about 0.1 eV.", "Moments that are too large can reverse the polarisation's sign, as they do in iron.", "In our tests r²SCAN made most magnetic metals' net moments too large, a few by over half. A weak moment can be several times too large, and even a large one may not be real."], "caution": "Some of these results are doubtful; see the notes after them.", "values": {"magnetic_order": "ferromagnetic", "kind_of_order_is_decided_in_this_method": true, "net_moment_μB_per_formula_unit": 1.32, "magnetisation_T": 0.11, "site_moments_μB": {"Y1": -0.28, "Y2": -0.18, "Mg": 0.07, "Co": 1.48}, "spin_polarisation_at_fermi_level_percent": 39, "list_of_orders": [{"order": "parallel spins", "energy_meV_per_magnetic_atom": 0}, {"order": "spins opposed in none of the Co–Co pairs at 3.43 Å, none at 3.51 Å and all at 7.99 Å", "energy_meV_per_magnetic_atom": 16.6}, {"order": "spins opposed in none of the Co–Co pairs at 3.43 Å, all at 3.51 Å and all at 7.99 Å", "energy_meV_per_magnetic_atom": 51}, {"order": "spins opposed in none of the Co–Co pairs at 3.43 Å, all at 3.51 Å and none at 7.99 Å", "energy_meV_per_magnetic_atom": 58}, {"order": "spins opposed in all of the Co–Co pairs at 3.43 Å, none at 3.51 Å and all at 7.99 Å", "energy_meV_per_magnetic_atom": 208}]}, "structure": {"cell": {"a": 3.426, "c": 11.499}, "sites": [["Y", "1a", 0, 0, 0], ["Y", "2g", 0, 0, 0.2895], ["Mg", "1d", 0.5, 0.5, 0.5], ["Co", "2h", 0.5, 0.5, 0.1524]], "relaxed_in": "r²SCAN", "starting_structure": "a calculated one from the Alexandria database"}, "ground_state": {"method": "r²SCAN", "program": "dft", "energy_above_hull_meV_per_atom": 0}, "notes_on_the_results": {"notes": ["By their coarse meshes of k-points, the list's energies can be several meV off.", "The opposed moments on Y are too small to count in the order's name, and over 0.5 μB they would make it ferrimagnetic.", "This is the lowest state found from 14 collinear starts. The list's distances and energies, per Co, are from rougher runs with fewer k-points, on the structure relaxed from parallel spins. With the two compared states relaxed and with the full k-points, the best other state lies 13.0 meV per Co higher. The list leaves out further states, from +82 up."]}}